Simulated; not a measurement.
{"what": "The least recoil energy that knocks SiF off a surface, as in sputtering and in the ion step of plasma atomic layer etching", "surface": "Si₀.₅Ge₀.₅(100)-(2×1), with one H on each dimer atom, then modified (H replaced by F: 2 in the cell, or 1.6 per nm²)", "kick": "It's given to the group SiF, led by its Si, along the outward normal. All its atoms get the same velocity, whereas a real collision usually hits one. Of a recoil of the Si alone, only 60% would be the motion of the group as a whole, so its threshold could be quite different.", "series": "Other records change the material, its ending, the modifier, its coverage, the kicked atoms or the angle.", "method": "Born–Oppenheimer molecular dynamics in plane-wave PAW DFT, with r²SCAN in VASP, a cutoff of 400 eV and no dipole correction. It has a shifted 2×2 mesh, Gaussian smearing of 0.08 eV, whose free energy it follows, and the PAW files F, Ge, H and Si.", "search": "The kicked atoms are given one common velocity, and the rest start still, at 0 K. Velocity Verlet moves them on VASP's forces, with no thermostat and a time step that keeps each move under about 0.1 Å. As bonds stretch, the electrons are solved again from spin-polarised starts, and a lower state is taken. A trial near the threshold then goes back to about where that state became the lower. The energy that it still gains is added to the outward motion of the kicked atoms and their ligands. A trial ends once the leading atom has turned back, or has come clear, with whatever it carries, by 2.5 Å more than the covalent radii's sum and at least 4 Å, or by 0.8 Å less once it's over the whole slab and pulled by under 0.2 eV/Å. One that does neither in 1.6 ps or 700 steps, or that nears the slab's next image, counts as not leaving. One that is clear counts as leaving if it has energy to spare. That is its kinetic energy along the normal, less the binding that remains and the numerical drift of the total energy, of which a hot molecule, or one with atoms that weren't kicked, is charged only its rise's share. The binding comes from the slab and the fragment calculated apart, each neutral and as it stands. Kicks are tried until one that takes it off and one that doesn't lie within 6%. That assumes that a stronger kick never does less, which can fail where the atom runs into others or can take them with it. Where that seemed likely, a weaker kick was tried too.", "limits": "This is one site and one direction, and counts only the first flight. What leaves is taken to be neutral, and the electrons stay in their lowest state that was found. Their total spin is free to change, which a real flight may be too quick for, and would then cost more. There are no vibrations, which would spread the threshold, and no spin–orbit coupling, which would lower it for a heavy open-shell atom. It isn't the ion energy at which sputtering begins, since an ion passes on only part of its energy, and that has to be turned outwards.", "check_against_measurements": "Three thresholds in r²SCAN were checked against electron-beam damage. A threshold's largest part is the energy to free an atom, which was checked by 24 elements' cohesive energies, without zero-point or spin–orbit terms. In r²SCAN those are a mean of 0.36 eV (6%) off, and the differences between elements 0.51 eV (25%), of which 94% have the right sign. The three thresholds meet the marks that were set beforehand, and those differences miss theirs, of 20%. Neither check has a surface of this sort, so it's unchecked.", "slab": "F₂Ge₂₈H₂₂Si₂₈, over 122 Å². The slab was cut from the bulk crystal, with 7 atomic layers and an H-capped back. The lowest 2 layers and their H are held. Of the surface before its modification: The alloy is one random arrangement, with each layer half Ge and every dimer Si–Ge, whereas Ge gathers at a real face. The modified layer is the lowest, in r²SCAN+rVV10 in our DFT code, of those that learned potentials proposed after 5,188 trial structures. A plasma leaves a layer that is less ordered, and often thicker. Its lattice is r²SCAN+rVV10's, from our DFT code. Its free atoms were relaxed in r²SCAN in VASP, to a largest force of 0.04 eV/Å.", "threshold_in_r²SCAN": {"eV": 7.67, "between_eV": [7.462, 7.872], "found": "as the middle of those two kicks, to within 2.7%", "the_Si_leaves_just_above_it_as": "SiF", "ratio_to_the_frozen_removal_energy": 1.27}, "the_kicked_atoms": {"about": "In r²SCAN, before the kick. Bonds are judged by distance, up to 1.25 times the covalent radii's sum, but none is counted between a compound's cations, and only one for an H on a non-metal. Bader's charges scatter by about 0.1 e between like atoms, and divide a bond between the host's own atoms unreliably.", "kicked_mass_Da": 47.1, "depth_of_the_Si_under_the_highest_atom_Å": 1.55, "bonds_to_the_rest_Å": {"Si–Si": [2.34], "Si–Ge": [2.39, 2.45]}, "bonds_within_the_group_Å": {"Si–F": [1.62]}, "Bader_charges_e": {"the_kicked_Si": 1.0, "the_whole_group": 0.14, "mean_of_the_atoms_that_hold_it": {"Ge": -0.02, "Si": 0.12}}, "the_slab's_gap_on_these_k_points_eV": 1.62}, "frozen_removal_energy": {"about": "The energy to take the kicked atoms far away with every atom frozen, theirs and the slab's, as single points on the r²SCAN structure. The slab and the free atoms are each neutral, and each the lowest that a few starting spins led to. The other methods start from r²SCAN's electronic states, and only rVV10 has long-range dispersion. Nothing relaxes, so it's more than a desorption energy.", "eV": {"r²SCAN": 6.05, "r²SCAN+rVV10": 6.22, "PBEsol": 6.0, "RPBE": 5.2, "HSE06": 6.1}, "the_methods": "agree that it costs energy", "spread_eV": 1.01, "spread_%_of_r²SCAN's": 16.8, "moments_in_r²SCAN_μB": {"free SiF": 1, "the slab that is left": 1.0}}, "trials_in_r²SCAN": [{"kick_eV": 7.462, "outcome": "the Si turned back", "after_fs": 214, "steps_calculated": 143, "highest_rise_of_the_group's_centre_Å": 3.84, "gained_by_changes_of_spin_state_eV": 0.04, "drift_of_the_total_energy_%_of_the_kick": -0.4}, {"kick_eV": 7.872, "outcome": "SiF leaves", "after_fs": 195, "steps_calculated": 130, "highest_rise_of_the_group's_centre_Å": 4.82, "kinetic_energy_along_the_normal_eV": 0.36, "binding_that_remains_eV": 0.2, "spare_eV": 0.12, "gained_by_changes_of_spin_state_eV": 0.05, "drift_of_the_total_energy_%_of_the_kick": 1.1}, {"kick_eV": 8.767, "outcome": "SiF leaves", "after_fs": 117, "steps_calculated": 78, "highest_rise_of_the_group's_centre_Å": 4.25, "kinetic_energy_along_the_normal_eV": 1.67, "binding_that_remains_eV": 0.24, "spare_eV": 1.41, "gained_by_changes_of_spin_state_eV": 0.04, "drift_of_the_total_energy_%_of_the_kick": 0.2}], "the_slowest_flight_that_left": {"about": "In r²SCAN, after the kick of 7.872 eV. The rise, the kinetic energy and the pull are along the normal, for the centre of mass of the kicked atoms with any ligands that hung on them, less any that have broken away. Their moment is that within the PAW spheres, which hold only part of it.", "columns": ["fs", "rise_Å", "kinetic_energy_eV", "the_cell's_potential_energy_eV", "pull_back_eV_per_Å", "moment_μB"], "rows": [[10.3, 0.57, 6.72, 1.13, 3.61, 0.0], [19.3, 1.01, 4.93, 2.74, 4.34, 0.0], [32.8, 1.54, 3.08, 4.41, 2.17, 0.0], [47.8, 2.04, 2.35, 4.96, 0.95, 0.0], [64.3, 2.52, 1.83, 5.24, 1.13, 0.0], [83.8, 3.01, 1.29, 5.68, 1.03, 0.0], [107.8, 3.51, 0.89, 6.06, 0.63, 0.17], [136.3, 4.01, 0.62, 6.27, 0.48, 0.22], [170.8, 4.51, 0.44, 6.49, 0.34, 0.24]], "hardest_pull_eV_per_Å": 4.37, "at_a_rise_of_Å": 1.08, "as_SiF_comes_clear": {"angle_from_the_normal_deg": 49, "kinetic_energy_of_its_sideways_motion_eV": 0.46, "kinetic_energy_of_its_rotation_and_vibration_eV": 0.01, "kinetic_energy_of_the_slab_eV": 0.59, "largest_move_of_an_atom_of_the_slab_Å": 1.45}}, "tests_of_the_method": {"The frozen removal energy in r²SCAN on a Γ-centred 3×3 mesh": {"eV": 6.05, "difference_eV": 0.0, "difference_%": 0.0}}, "structure": {"about": "In Å, with atoms counted from 0.", "cell": [[11.067, 0.0, 0.0], [0.0, 11.067, 0.0], [0.0, 0.0, 24.6]], "symbols": ["Si", "Si", "Ge", "Si", "Ge", "Si", "Ge", "Ge", "Ge", "Si", "Ge", "Si", "Si", "Si", "Ge", "Ge", "H", "H", "H", "H", "H", "H", "H", "H", "H", "H", "H", "H", "H", "H", "H", "H", "Si", "Ge", "Ge", "Si", "Ge", "Si", "Si", "Ge", "Si", "Ge", "Si", "Ge", "Si", "Ge", "Ge", "Si", "Ge", "Si", "Si", "Ge", "Si", "Ge", "Ge", "Si", "Ge", "Si", "Si", "Ge", "Ge", "Ge", "Si", "Si", "Si", "Ge", "Si", "Ge", "Si", "Ge", "Si", "Ge", "H", "H", "H", "H", "H", "F", "F", "H"], "positions": [[8.3, 5.533, 2.959], [0.0, 8.3, 2.959], [8.3, 0.0, 2.959], [0.0, 2.767, 2.959], [2.767, 5.533, 2.959], [5.533, 8.3, 2.959], [2.767, 0.0, 2.959], [5.533, 2.767, 2.959], [9.683, 4.15, 4.343], [1.383, 6.917, 4.343], [9.683, 9.683, 4.343], [1.383, 1.383, 4.343], [4.15, 4.15, 4.343], [6.917, 6.917, 4.343], [4.15, 9.683, 4.343], [6.917, 1.383, 4.343], [7.483, 4.721, 2.046], [9.133, 6.326, 2.044], [0.831, 9.102, 2.049], [10.237, 7.505, 2.044], [7.467, 10.225, 2.018], [9.121, 0.841, 2.006], [10.257, 1.954, 2.036], [0.807, 3.582, 2.037], [3.584, 6.371, 2.0], [1.93, 4.685, 2.029], [6.342, 9.119, 2.042], [4.724, 7.488, 2.036], [1.928, 10.234, 2.017], [3.598, 0.842, 2.015], [6.372, 3.599, 2.017], [4.704, 1.916, 2.021], [0.053, 5.513, 5.701], [2.754, 8.279, 5.743], [11.068, 0.044, 5.763], [2.72, 2.811, 5.669], [5.537, 5.53, 5.722], [8.257, 8.301, 5.685], [5.548, 11.047, 5.718], [8.334, 2.741, 5.787], [1.365, 4.127, 7.132], [4.164, 6.918, 7.217], [1.401, 9.703, 7.066], [4.111, 1.388, 6.984], [6.938, 4.162, 7.069], [9.664, 6.9, 6.987], [6.908, 9.666, 7.173], [9.718, 1.401, 7.226], [2.73, 5.494, 8.612], [5.533, 8.304, 8.642], [2.766, 11.065, 8.367], [5.529, 2.774, 8.375], [8.277, 5.551, 8.368], [11.046, 8.327, 8.373], [8.345, 11.066, 8.637], [0.034, 2.764, 8.575], [4.222, 4.085, 9.956], [6.982, 6.847, 9.852], [4.079, 9.769, 9.838], [6.838, 1.44, 9.95], [9.634, 4.233, 9.861], [1.3, 6.992, 9.939], [9.779, 9.62, 9.923], [1.451, 1.297, 9.827], [6.061, 5.089, 11.127], [8.785, 7.8, 11.129], [4.98, 0.461, 11.099], [7.773, 3.335, 11.18], [10.517, 6.066, 11.125], [2.263, 8.891, 11.14], [0.505, 10.605, 11.08], [3.246, 2.192, 11.154], [5.715, 5.5, 12.516], [8.189, 2.986, 12.624], [2.668, 8.54, 12.586], [0.16, 11.016, 12.47], [2.829, 2.521, 12.602], [5.341, -0.006, 12.609], [10.871, 5.649, 12.65], [8.373, 8.154, 12.573]], "held_atoms": [0, 1, 2, 3, 4, 5, 6, 7, 8, 9, 10, 11, 12, 13, 14, 15, 16, 17, 18, 19, 20, 21, 22, 23, 24, 25, 26, 27, 28, 29, 30, 31], "kicked_atoms": [66, 77], "direction_of_the_kick": [0, 0, 1], "moves_of_over_0.2_Å_by_the_end_of_the_trial_at_7.872_eV": {"Ge 48": [0.07, -0.07, 0.18], "Si 50": [0.02, 0.23, 0.15], "Ge 51": [-0.07, -0.09, 0.21], "Ge 56": [-0.06, -0.18, 0.3], "Si 58": [0.27, 0.19, -0.08], "Ge 59": [-0.33, -0.45, 0.14], "Ge 61": [0.2, 0.1, 0.12], "Si 63": [0.05, 0.13, 0.35], "Si 66": [-0.44, 0.69, 5.01], "Ge 67": [-0.19, -0.26, 0.0], "Ge 69": [0.32, 0.18, 0.05], "Ge 71": [-0.32, 0.36, 0.75], "H 73": [-0.16, -0.15, 0.03], "H 74": [0.33, 0.14, 0.04], "H 75": [0.08, -0.17, 0.17], "H 76": [-0.9, 1.13, -0.18], "F 77": [-1.95, 1.74, 4.54]}}, "run_times": ["r²SCAN relaxation in VASP (80 atoms): 323 s on 32 vCPUs (Intel Xeon).", "single point in VASP (r²SCAN), 6 runs (78 to 80 atoms): 58 to 744 s each on 32 vCPUs (AMD EPYC, Intel Xeon).", "single points of a free atom or molecule in VASP, in several spin states (r²SCAN), 3 runs (2 atoms): 36 to 45 s each on 16 vCPUs (AMD EPYC, Intel Xeon).", "a leg of a r²SCAN trajectory in VASP, 9 runs (80 atoms): 348 to 4,862 s each on 32 vCPUs (AMD EPYC, Intel Xeon).", "single points in VASP (r²SCAN, r²SCAN+rVV10, PBEsol, RPBE), 2 runs (78 to 80 atoms): 128 to 364 s each on 32 vCPUs (Intel Xeon).", "single points of a free atom or molecule in VASP, in several spin states (r²SCAN, r²SCAN+rVV10, PBEsol, RPBE) (2 atoms): 68 s on 16 vCPUs (AMD EPYC).", "r²SCAN single point in VASP, with Bader's charges by critic2 (80 atoms): 87 s on 32 vCPUs (Intel Xeon).", "single points in VASP (r²SCAN, HSE06), 2 runs (78 to 80 atoms): 1,104 to 1,636 s each on 32 vCPUs (AMD EPYC, Intel Xeon).", "single points of a free atom or molecule in VASP, in several spin states (r²SCAN, HSE06) (2 atoms): 70 s on 16 vCPUs (AMD EPYC)."]}